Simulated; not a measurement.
{"formula": "YTi2Si2", "space_group": "I4/mmm", "property": "magnetic ordering temperature, exchange couplings and magnons", "method": {"name": "r²SCAN linear response, with a classical Monte Carlo", "program": "The DFT code and UppASD 6.0.2"}, "notes": ["The spins are turned slightly, with all the electrons free to relax, and the energy is mapped on E = −Σ J e·e over pairs of unit vectors, so a positive J favours parallel spins.", "The model leaves out anisotropy, which can hold a collinear order against a small gain.", "The Curie–Weiss temperature is much rougher than an ordering temperature, and can have the wrong sign where couplings compete.", "A coupling's neighbours are the number of such pairs that an atom of its first site has, on average.", "The remaining notes are on the crystal's structure and ground state.", "r²SCAN can give a metal moments that are too large, or that the real one lacks, and can choose the wrong order."], "caution": "Some of these results are doubtful; see the notes after them.", "structure": {"cell": {"a": 4.017, "c": 11.485}, "sites": [["Y", "2a", 0, 0, 0], ["Ti", "4d", 0, 0.5, 0.25], ["Si", "4e", 0, 0, 0.3958]], "relaxed_in": "r²SCAN", "starting_structure": "a calculated one from the Open Quantum Materials Database"}, "values": {"neel_temperature_K": null, "mean_field_temperature_K": null, "curie_weiss_temperature_K": 236, "model_keeps_the_order": false, "magnon_bandwidth_meV": null, "mean_spins_with_what_they_induce_μB": {"Ti": 0.91}, "chief_couplings": [{"pair": "Ti–Ti", "distance_Å": 2.84, "neighbours": 1, "spins": "parallel", "J_meV": 49.1}, {"pair": "Ti–Ti", "distance_Å": 2.84, "neighbours": 2, "spins": "parallel", "J_meV": 26.9}, {"pair": "Ti–Ti", "distance_Å": 2.84, "neighbours": 1, "spins": "opposed", "J_meV": 13.4}, {"pair": "Ti–Ti", "distance_Å": 4.02, "neighbours": 2, "spins": "parallel", "J_meV": -14.0}, {"pair": "Ti–Ti", "distance_Å": 4.02, "neighbours": 2, "spins": "opposed", "J_meV": -7.8}, {"pair": "Ti–Ti", "distance_Å": 5.74, "neighbours": 2, "spins": "opposed", "J_meV": -2.9}, {"pair": "Ti–Ti", "distance_Å": 6.35, "neighbours": 4, "spins": "opposed", "J_meV": -1.3}, {"pair": "Ti–Ti", "distance_Å": 6.35, "neighbours": 2, "spins": "opposed", "J_meV": 0.2}, {"pair": "Ti–Ti", "distance_Å": 6.35, "neighbours": 2, "spins": "parallel", "J_meV": -0.2}, {"pair": "Ti–Ti", "distance_Å": 6.41, "neighbours": 2, "spins": "parallel", "J_meV": -1.5}, {"pair": "Ti–Ti", "distance_Å": 6.41, "neighbours": 4, "spins": "opposed", "J_meV": -0.7}, {"pair": "Ti–Ti", "distance_Å": 6.41, "neighbours": 2, "spins": "opposed", "J_meV": -0.1}, {"pair": "Ti–Ti", "distance_Å": 7.01, "neighbours": 2, "spins": "parallel", "J_meV": 1.9}, {"pair": "Ti–Ti", "distance_Å": 7.01, "neighbours": 2, "spins": "opposed", "J_meV": 0.9}, {"pair": "Ti–Ti", "distance_Å": 7.01, "neighbours": 4, "spins": "half opposed", "J_meV": -0.4}]}, "ground_state": {"method": "r²SCAN", "program": "dft", "energy_above_hull_meV_per_atom": 52, "magnetic_order": "antiferromagnetic"}, "notes_on_the_results": {"notes": ["In this calculation it is a metal.", "All of one atom's couplings add up to: Ti +88.9 meV. In such a sum each counts as positive where it favours this order. The model fades them out between 12 and 24 Å, and each sum is of the faded ones, though the chief couplings are given whole. Pairs that the crystal's symmetry relates have different couplings in this order, which no Heisenberg model on a rigid lattice would give. One cause may be that the order strains the cell, so that the pairs' lengths differ from those listed by up to 0.06 Å. The couplings are therefore averaged for all but the magnons, and then add up to: Ti +71.3 meV. In the model, parallel spins lie 5.2 meV per spin above this order, with the structure held.", "Cooled in UppASD, the model ends in a spiral or canted state, 4.3 meV per spin below this order. That gain is 10.7% of the cooled state's energy. In that state the Ti–Ti pairs at 2.84 Å that are opposed in this order have a mean cosine of +0.71, and the Ti–Ti pairs at 4.02 Å that are opposed in this order have a mean cosine of +0.71.", "In a classical Monte Carlo (UppASD) the cooled state orders at 123 K, against 309 K in mean field. Since that state isn't the collinear order that was calculated, neither of its temperatures is given as a value. Couplings from small turns may not hold so far from the calculated order, so they suggest only that turning some spins would lower it. Moments this small change their size as they turn, which the model leaves out, so the temperatures may be wrong by a factor of two or more.", "The response is on a k-mesh of 324 points, with a smearing of 0.1 eV.", "A metal's distant couplings converge slowly. In our test on 142 metals of up to 16 atoms, by the force theorem, a k-mesh 1.5 times as fine, with the couplings faded out by 36 Å, changed the mean-field temperature by a median 1%. It changed those stiffnesses and magnon speeds that we would give as values by a median 3%, and one in ten by over 14%, and it reversed the order's stability against small turns in 9 of the metals.", "The remaining notes are on the crystal's structure and ground state.", "In its magnetic order, a distortion strains the crystal by up to 0.3% and shifts atoms by up to 0.02 Å, which is averaged out in the structure that is given."]}, "run_times": {"this_property": ["r²SCAN single point (20 atoms, 45 k-points, spin-polarised, light settings): 18 s on 4 vCPUs (AMD EPYC).", "r²SCAN single point with exchange couplings (20 atoms, 324 k-points, spin-polarised): 8.9 min on 16 vCPUs (Intel Xeon).", "UppASD, classical Heisenberg Monte Carlo temperature scan with the model's ground state and spin waves (8 spins and 5,040 couplings per cell, supercells of some thousands of spins): 8.9 min on 4 vCPUs (Intel Xeon).", "Together these used 3.0 vCPU-hours."]}}